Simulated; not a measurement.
{"formula": "MoIr2Al8", "space_group": "Immm", "property": "optical response and colour of a metal", "method": {"name": "r²SCAN", "program": "dft", "known_error": "In our tests on 21 metals, its reflectance near 633 nm missed the measured one by 4 percentage points in the median, but by 19 to 28 in copper, TiN and AuAl₂, and in an earlier test by 38 in VN."}, "notes": ["The spectrum is that of independent particles, without local fields or spin–orbit coupling. The free electrons' damping isn't calculated, but taken as 0.1 eV. The transitions between bands are smeared by 0.1 eV, and their lifetimes, which would smooth peaks and dips, are left out.", "A reflectance is a flat surface's at normal incidence, and the colour is that of its mirror reflection in daylight. They and ε are means over polarisations. The film is free-standing and has that mean ε, and the sunlight is AM1.5G. The sphere is far smaller than the wavelength, and a value for a range is a mean over photon energy. The dip is the lowest clear local minimum from 390 to 750 nm, and its place is only rough.", "These are the figures of the magnetic order that is given, and can change much with that order. The plasma energy and colour can be far off if the moments are false.", "The lowest plasmon is taken as the first energy at which ε₁ rises through zero with an ε₂ under 2, or under 5 if that zero is sharp. The strongest peak of energy loss can lie far higher. Over 8 eV ε₁ often grazes zero, so the plasmon can be many eV wide, and another zero could have counted. Its energy hasn't been tested against measurement.", "The remaining notes are on the crystal's structure and ground state.", "r²SCAN can give a metal moments that are too large, or that the real one lacks, and can choose the wrong order."], "caution": "The crystal's structure or ground state is in some doubt; see the notes after the results.", "structure": {"cell": {"a": 4.043, "b": 7.453, "c": 11.008}, "sites": [["Mo", "2a", 0, 0, 0], ["Ir", "4i", 0, 0, 0.2987], ["Al", "4h", 0, 0.1876, 0.5], ["Al", "4j", 0.5, 0, 0.1501], ["Al", "8l", 0, 0.2801, 0.1598]], "relaxed_in": "r²SCAN", "starting_structure": "a calculated one from the Alexandria database"}, "values": {"unscreened_plasma_energy_of_free_electrons_eV": 2.79, "least_unscreened_plasma_energy_over_polarisations_eV": 1.36, "polarisation_of_plasmon_and_onset": "along a", "lowest_plasmon_eV": 19.45, "interband_onset_eV": null, "reflectance_percent": {"450 nm": 42, "550 nm": 43, "633 nm": 43, "650 nm": 43}, "permittivity_at_633_nm": {"ε1": 13, "ε2": 13}, "dip_in_reflectance": {"wavelength_nm": 480, "reflectance_percent": 42}, "interband_ε2": {"0.5 eV": 11, "0.75 eV": 15, "1 eV": 17, "1.25 eV": 15, "1.5 eV": 13, "2 eV": 13, "3 eV": 16, "5 eV": 15}, "colour_CIELAB": {"L*": 71, "a*": 0, "b*": 0, "C*": 0}, "sunlight_absorbed_by_an_opaque_piece_percent": 55, "daylight_through_a_10_nm_film_percent": 29, "width_of_hyperbolic_range_eV": 0.21, "absorption_of_a_small_sphere_in_water_um2_per_um3": {"400 to 700 nm": 8.3, "700 to 1350 nm": 4.4}, "mean_interband_ε2_from_800_to_2500_nm": 15}, "ground_state": {"method": "r²SCAN", "program": "dft", "energy_above_hull_meV_per_atom": 12, "magnetic_order": "ferromagnetic", "kind_of_order_is_decided_in_this_method": false}, "notes_on_the_results": {"notes": ["The free electrons' plasma energy is 2.79 eV (4.3 along a, 1.4 along b and 1.7 along c). The plasmon is given for light polarised along a, where the crystal conducts best. That polarisation's ε₁ first rises through zero at 0.76 eV, but with an ε₂ of 15 that is too damped to count as a plasmon. The lowest zero that is sharp, or has little loss, is the plasmon at 19.45 eV.", "Up to 8 eV, the mean ε₂ of the transitions between bands has local peaks of 17 at 1.0 eV and 20 at 3.4 eV. For light polarised along a, the ε₂ of the transitions between bands is already over 1 at 0.3 eV, the lowest energy that is looked at, so no onset is given. A clear window, in which it stays under 1 just above the plasmon, is looked for only where the plasmon lies under 5 eV.", "At 633 nm, depending on the polarisation, it reflects 39% along a, 47% along b and 41% along c, a contrast of 8 points.", "The absorption of a small sphere of it in water has no strong, clear peak between 0.5 and 5 eV, but rises to 34 μm² per μm³ by 5 eV. The sphere's plasmon needs ε₁ near −3.5 and a small ε₂.", "From 0.42 eV to 0.63 eV the crystal is hyperbolic: ε₁ is negative for one polarisation and positive for another, and in both larger in size than ε₂. The loss matters least at 0.56 eV, where ε is −27 + 15i along a, 23 + 20i along b and 20 + 14i along c. Its lower end is set by the positive ε₁, and just beyond it ε is 20 + 21i along b. Its upper end is set by the negative ε₁, and just beyond it ε is −13 + 14i along a.", "The remaining notes are on the crystal's structure and ground state.", "The magnetic order is undecided, since the lowest states are too close to rank with confidence."]}, "run_times": {"this_property": ["r²SCAN single point with independent-particle optics (11 atoms, 576 k-points, 288-point k-mesh for the optics, 103 bands, k·p interpolation between the k-points, spin-polarised): 45 s on 16 vCPUs (AMD EPYC)."]}}